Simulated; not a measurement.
{"formula": "RbCuPdSe5", "space_group": "P2_1/m", "property": "Seebeck coefficient against doping and temperature", "of": {"carriers": "electrons"}, "method": {"name": "Boltzmann equation at a constant relaxation time, on HSE06's bands with spin–orbit coupling, as our own script fitted them to its levels and r²SCAN's", "program": "The DFT code and BoltzTraP2 26.3.1", "known_error": "In our only tests with gaps over 1 eV in r²SCAN, on three oxides and TiCoSb, whose gaps reach 2.2 eV, it fell short of all 14 measured coefficients, typically by a third."}, "notes": ["BoltzTraP2 interpolated the bands from 217 k-points that symmetry leaves distinct, and misses further points near the edges by about 5 meV.", "Each mass is that of one parabolic band with as many electrons and the same conductivity or Seebeck coefficient.", "The values without an axis are for grains of all orientations side by side. In so low a symmetry the axes are the conductivity's principal ones, which are found anew at each doping and temperature.", "While one sign of carrier conducts, the coefficient depends on how the relaxation time changes with energy, and not on its length. The second set of values has scattering in proportion to the density of states, which in doped crystals missed measurements by more, nearly always falling short, and sometimes had the wrong sign.", "The highest power factor is sought among the dopings of 10¹⁷ to 10²¹ per cm³ that give the coefficient the carriers' own sign, and leave the Fermi level within 0.5 eV of the gap.", "Doping only moves the Fermi level in the static crystal's bands, which is crude at 10²¹ per cm³. Phonon drag and polarons are left out, and whether the crystal can be so doped or so heated isn't calculated.", "The remaining notes are on the crystal's structure and ground state.", "r²SCAN puts Cu's and Ag's filled d levels too high, so such a compound's gap is typically 0.6 to 1.1 eV too narrow, and can close."], "caution": "Some of these results are doubtful; see the notes after them.", "structure": {"cell": {"a": 6.32, "b": 7.33, "c": 9.17, "beta": 102.49}, "sites": [["Rb", "2e", 0.2376, 0.25, 0.4496], ["Cu", "2e", 0.3942, 0.25, 0.8918], ["Pd", "2a", 0, 0, 0], ["Se", "2e", 0.5389, 0.25, 0.1538], ["Se", "2e", 0.7745, 0.25, 0.8645], ["Se", "2e", 0.788, 0.25, 0.6102], ["Se", "4f", 0.1937, 0.5094, 0.792]], "relaxed_in": "r²SCAN", "starting_structure": "a measured one from the Crystallography Open Database"}, "values": {"net_doping_per_cm3": [1e+18, 1e+19, 1e+20, 1e+21], "seebeck_coefficient_microvolt_per_K": {"300 K": [-541, -344, -157, -48], "600 K": [-634, -437, -244, -101], "900 K": [-698, -500, -306, -137]}, "seebeck_coefficient_with_scattering_by_density_of_states_microvolt_per_K": {"300 K": [-496, -300, -114, 18], "600 K": [-573, -376, -181, -23], "900 K": [-627, -429, -234, -63]}, "seebeck_coefficient_by_axis_microvolt_per_K": {"best conducting": {"300 K": [-545, -348, -163, -47], "600 K": [-639, -441, -248, -89], "900 K": [-693, -495, -300, -122]}, "second": {"300 K": [-534, -337, -150, -23], "600 K": [-618, -420, -227, -83], "900 K": [-682, -484, -290, -130]}, "third": {"300 K": [-546, -348, -150, -122], "600 K": [-656, -458, -271, -180], "900 K": [-751, -553, -361, -198]}}, "conductivity_over_relaxation_time_1e18_per_ohm_m_s": {"300 K": [0.022, 0.22, 2.1, 13], "600 K": [0.018, 0.18, 1.7, 12], "900 K": [0.014, 0.14, 1.3, 10]}, "conductivity_over_relaxation_time_by_axis_1e18_per_ohm_m_s": {"best conducting": {"300 K": [0.037, 0.37, 3.6, 26], "600 K": [0.031, 0.31, 3.0, 21], "900 K": [0.024, 0.24, 2.3, 18]}, "second": {"300 K": [0.022, 0.22, 2.0, 9.2], "600 K": [0.016, 0.16, 1.5, 8.6], "900 K": [0.012, 0.11, 1.1, 7.6]}, "third": {"300 K": [0.0072, 0.073, 0.72, 3.4], "600 K": [0.006, 0.059, 0.57, 5.0], "900 K": [0.0056, 0.056, 0.55, 5.4]}}, "undoped_seebeck_coefficient_microvolt_per_K": {"900 K": -210}, "undoped_seebeck_coefficient_with_scattering_by_density_of_states_microvolt_per_K": {"900 K": -655}, "undoped_seebeck_coefficient_by_axis_microvolt_per_K": {"best conducting": {"900 K": -521}, "second": {"900 K": -42}, "third": {"900 K": 253}}, "undoped_conductivity_over_relaxation_time_1e18_per_ohm_m_s": {"900 K": 0.00018}, "undoped_conductivity_over_relaxation_time_by_axis_1e18_per_ohm_m_s": {"best conducting": {"900 K": 0.00026}, "second": {"900 K": 0.00017}, "third": {"900 K": 0.00011}}, "undoped_carriers_of_each_sign_per_cm3": {"900 K": 8000000000000000.0}, "fermi_level_above_the_conduction_band_bottom_eV": {"300 K": [-0.1, -0.04, 0.03, 0.19], "600 K": [-0.26, -0.14, -0.02, 0.16], "900 K": [-0.46, -0.28, -0.09, 0.13]}, "conductivity_mass_in_electron_masses": {"300 K": [1.3, 1.3, 1.3, 2.2], "600 K": [1.6, 1.6, 1.7, 2.4], "900 K": [2.1, 2.1, 2.1, 2.8]}, "seebeck_mass_in_electron_masses": {"300 K": [1.5, 1.4, 1.4, 1.6], "600 K": [1.5, 1.5, 1.5, 1.8], "900 K": [1.6, 1.6, 1.6, 1.8]}, "highest_power_factor_over_relaxation_time_1e10_W_per_m_K2_s": {"300 K": 5.2, "600 K": 12, "900 K": 20}, "doping_at_that_power_factor_per_cm3": {"300 K": 1e+20, "600 K": 4e+20, "900 K": 7e+20}, "seebeck_coefficient_at_that_power_factor_microvolt_per_K": {"300 K": -154, "600 K": -148, "900 K": -159}, "gap_of_these_bands_eV": 1.75}, "ground_state": {"method": "r²SCAN", "program": "dft", "energy_above_hull_meV_per_atom": 0, "magnetic_order": "none"}, "notes_on_the_results": {"notes": ["The bands are r²SCAN's, corrected by a fit to HSE06's own levels at 48 k-points. Near the edges the fit misses a point that is left out of it by about 14 meV, on average.", "The bands have a gap of 1.75 eV, against a gap of 1.13 eV in r²SCAN with spin–orbit coupling.", "Within 0.3 eV of their bottom, the conduction bands have minima at the zone-boundary point k = (0.5, 0, 0) (one valley), at the zone-boundary point k = (0, 0, 0.5) (one valley, 0.23 eV higher) and at the zone-boundary point k = (0.5, 0.5, −0.5) (one valley, 0.24 eV higher). Here k is in the reciprocal axes of the conventional cell. Near the valence band's top the fit misses one of HSE06's own levels by 46 meV. Valleys with a barrier of under 15 meV between them count as one.", "The undoped values hang on the gap, and the coefficient above all on the assumption that electrons and holes have the same relaxation time. At 900 K they hold only for a perfect crystal, since a real one's defects can outnumber so few carriers. At 900 K the coefficient can be tens of μV/K off, since the sums count no state over 18 kT from the Fermi level. At 300 and 600 K the gap is too wide for the sums to give them."]}, "run_times": {"this_property": ["r²SCAN+SOC single point with band energies, 8 runs (16 atoms, 24 k-points): from 26 s (bands at 6 k-points) to 94 s (bands at 32 k-points) on 16 vCPUs, summing to 7.5 min.", "Gaussian-process model of a hybrid's correction to the bands, 4 runs: 2 s each on 4 vCPUs (AMD EPYC), summing to 8 s.", "HSE06+SOC single point with band energies, 7 runs (16 atoms, 12 k-points, bands at 6 k-points, light settings): 2.0 to 6.8 min each on 32 vCPUs (Intel Xeon), summing to 20 min.", "BoltzTraP2, band interpolation and Boltzmann transport (16 atoms, 14 bands, 217 irreducible k-points): 4 s on 4 vCPUs (AMD EPYC).", "BoltzTraP2, band interpolation and search for valleys (16 atoms, 14 bands, 217 irreducible k-points): 3 s on 4 vCPUs (AMD EPYC).", "Together these used 13 vCPU-hours."]}}